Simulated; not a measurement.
{"material": "amorphous Hf₆₃Ti₁₉Al₁₈ oxide", "nominal_atomic_percent": {"Al": 6.19, "Hf": 21.65, "O": 65.64, "Ti": 6.53}, "how_its_cells_were_made": "The learned potential PET-MAD-S 1.6 cooled 6 melts of about 99 atoms (starting temperature 3900 to 4400 K) at 85 to 97 K/ps, with its pressure corrected to DFT's, to 45% of their starting temperature, and then to 300 K in a few ps. VASP, in r²SCAN+rVV10 without spin, then relaxed each glass's atoms and volume at 0 K. Springs kept the hot anions from pairing. So fast a quench leaves more disorder than a real glass has, and the composition may really crystallise or unmix.", "cells": 6, "density": {"method": "The volume that VASP's r²SCAN+rVV10 gave after the learned potential's quench.", "known_error": "It was 4% from the measured density (root mean square) in 45 oxide glasses and dense films.", "g_per_cm3": 7.64}, "thermal_conductivity": {"method": "Calculated by the harmonic theory of Allen and Feldman, in r²SCAN+rVV10 without spin, by our plane-wave PAW DFT code. That relaxed each cell's atoms again at its volume, to 0.003 eV/Å, and found its force constants by perturbation theory, at 500 eV and Γ. They were interpolated to 4×4×4 wavevectors, with the long-ranged forces of the Born charges. A mode's diffusivity sums its couplings to the others by the heat flux, and we gave that sum's delta function a Gaussian's standard deviation of 1.2 to 1.3 meV, which is four spacings of the lower half of the modes. The modes have Bose–Einstein statistics, and the structure is frozen at every temperature. Anharmonicity, the long free paths of sound waves, any electrons' heat and a film's interfaces are left out.", "known_error": "It usually reads low, and it failed its check on films. For about 55 bulk oxide glasses at room temperature, it gave a median 0.8 of the measured value, and 0.65 to 1.1 for eight in ten. About a quarter of those were measured as diffusivities, which we multiplied by our own heat capacities. For 19 oxide and nitride films the median was 0.8 too, but that range was 0.5 to 1.6, and it predicted the changes between one laboratory's films no better than assuming none. In–Zn and In–Ga–Zn oxides read 0.45 to 0.75, and no oxide of Hf or Zr could be checked. Other temperatures are nearly unchecked, and the cold values can be much lower still, as Si₃N₄'s was at 100 K.", "numerical_tests": "In tests on three to fourteen oxide cells each, other k-points, a higher cutoff or HSE06 moved the value at 300 K by under 2%. Twice the atoms moved Al₂O₃'s by 2%, and SiO₂'s by −1 ± 8%. VASP's force constants, with our own sum, agreed within 3% in two cells.", "at_300_k_w_per_m_k": 0.876, "its_standard_error_over_the_cells": 0.01, "by_cell_at_300_k_w_per_m_k": {"1": 0.875, "2": 0.855, "3": 0.865, "4": 0.911, "5": 0.837, "6": 0.913}, "thermal_diffusivity_at_300_k_mm2_per_s": 0.339, "by_temperature_w_per_m_k": {"100 K": 0.39, "150 K": 0.562, "200 K": 0.698, "250 K": 0.801, "300 K": 0.876, "400 K": 0.972, "500 K": 1.03, "600 K": 1.06}}, "minimum_thermal_conductivity": {"method": "Cahill and Pohl's formula, for comparison, with the speeds of sound from Voigt's averages of VASP's r²SCAN+rVV10 elastic constants. For those a learned potential proposed how the ions follow a strain.", "known_error": "For about 75 oxides and nitrides, the value at 300 K was a median 1.0 times the measured one, and 0.7 to 1.6 for eight in ten. Such cells' Young's moduli average about a fifth under the measured ones, so the speeds are probably a tenth low.", "longitudinal_and_transverse_speeds_km_per_s": [5.13, 2.61], "at_300_k_w_per_m_k": 0.99, "at_high_temperature_w_per_m_k": 1.1}, "thermodynamics": {"method": "Our harmonic sums over the same r²SCAN+rVV10 modes of our DFT code, at constant volume.", "known_error": "They weren't checked against measurements. They leave out anharmonicity, expansion, the glass transition and the configurational entropy.", "heat_capacity_j_per_g_k": {"100 K": 0.131, "150 K": 0.202, "200 K": 0.261, "250 K": 0.305, "300 K": 0.338, "400 K": 0.382, "500 K": 0.406, "600 K": 0.422}, "vibrational_entropy_at_300_k_j_per_k_and_mole_of_atoms": 18.5, "zero_point_energy_mev_per_atom": 72.6}, "vibrations": {"method": "Our sums over the same harmonic r²SCAN+rVV10 modes and Allen–Feldman diffusivities of our DFT code, with the cells pooled. A participation ratio is 1 where all atoms share a mode's energy equally.", "known_error": "They weren't checked against measurements. In four cells of various glasses, VASP's wavenumbers agreed within about 5 cm⁻¹ (root mean square). So small a cell describes the lowest band poorly, and overstates a localised mode's participation ratio.", "columns": ["per cent of the modes", "their mean diffusivity in mm²/s", "per cent of the conductivity at 300 K", "their mean participation ratio at Γ", "per cent of the infrared intensity at Γ, by the Born charges of every cell"], "by_wavenumber_per_cm": {"0 to 50": [1.5, 0.906, 5.3, 0.16, 0.2], "50 to 100": [6.7, 0.483, 12.8, 0.2, 0.7], "100 to 150": [8.8, 0.364, 12.5, 0.23, 1.4], "150 to 200": [7.7, 0.322, 9.4, 0.32, 3.6], "200 to 250": [7.6, 0.286, 7.9, 0.39, 6.1], "250 to 300": [7.4, 0.299, 7.7, 0.39, 8.0], "300 to 350": [7.3, 0.317, 7.6, 0.4, 10.0], "350 to 400": [7.1, 0.32, 7.1, 0.39, 11.2], "400 to 450": [7.1, 0.326, 6.7, 0.38, 10.5], "450 to 500": [7.0, 0.31, 5.8, 0.36, 11.8], "500 to 550": [6.6, 0.292, 4.7, 0.34, 8.7], "550 to 600": [5.8, 0.286, 3.7, 0.32, 8.8], "600 to 650": [4.5, 0.287, 2.6, 0.29, 5.4], "650 to 700": [3.6, 0.322, 2.1, 0.29, 4.1], "700 to 750": [3.7, 0.304, 1.8, 0.27, 2.8], "750 to 800": [3.5, 0.256, 1.3, 0.23, 2.8], "800 to 850": [2.5, 0.203, 0.6, 0.14, 1.7], "850 to 900": [1.0, 0.115, 0.1, 0.07, 1.3], "900 to 950": [0.5, 0.171, 0.1, 0.06, 0.7], "1000 to 1050": [0.1, 0.037, 0.0, 0.02, 0.2]}}, "dielectric_response": {"method": "Perturbation theory in r²SCAN+rVV10 by our DFT code, on a shifted 2×2×2 mesh, with the ions' part from the harmonic modes at Γ. One soft mode can dominate that part in a cell, so these are medians over every cell.", "known_error": "These weren't themselves checked against measurements. In 356 oxide cells both constants were a median 2% above those of a method in VASP, whose static constant erred by about 25% against measured oxides. That one was 1.6 to 1.8 times too high for five of nine films with much La or Zr, and only 0.4 to 0.6 of the four highest measured constants, those of Nb₂O₅, SrTa₂O₆, LaLuO₃ and a bismuth borate.", "electronic_dielectric_constant": 4.4, "static_dielectric_constant": 21.0, "mean_born_charges_e": {"Al": 3.14, "Hf": 5.06, "O": -2.44, "Ti": 4.61}}, "run_times": ["r²SCAN+rVV10 relaxation, perturbation theory with a field and Allen–Feldman sums in our DFT code, 6 runs (96 to 102 atoms): 669 to 790 s each on 16 vCPUs (AMD EPYC)."]}